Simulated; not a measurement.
{"formula": "Ga8BiAs7", "space_group": "F-43m", "property": "surface energy and band edges", "of": {"face": "(3 3 1)", "terminations": ["4 Ga, with 4 As at 0.35 Å beneath it as cut", "BiAs3, with Ga at 0.22 Å beneath it as cut"]}, "method": {"name": "r²SCAN on a slab", "program": "dft"}, "notes": ["The cut breaks 7.6 Ga–As (2.45 to 2.49 Å) and 0.7 Ga–Bi (2.61 Å) bonds per nm², for the two new faces together.", "The slab's two sides differ, so its energy and stress are their means, and any pair of numbers is in the order of the terminations.", "The slab is bare and stoichiometric. A learned potential (PET-OMat) chose its cut.", "The values leave out spin–orbit coupling.", "The remaining notes are on the crystal's structure and ground state.", "Without spin–orbit coupling, the gap in r²SCAN of a compound of Pb, Bi or Po can be far wider than the real one, as it is in PbTe and Bi₂Te₃.", "With spin–orbit coupling a gap in r²SCAN is usually too narrow, so it needn't be nearer the real one than the gap without."], "caution": "Some of these results are doubtful; see the notes after them.", "structure": {"cell": {"a": 11.507}, "sites": [["Ga", "16e", 0.1312, 0.1312, 0.1312], ["Ga", "16e", 0.6246, 0.6246, 0.6246], ["Bi", "4a", 0, 0, 0], ["As", "4b", 0.5, 0.5, 0.5], ["As", "24g", 0.0001, 0.25, 0.25]], "relaxed_in": "r²SCAN", "starting_structure": "an ordered model of a disordered alloy, made by putting other elements into a structure from the Materials Project or the Crystallography Open Database and relaxing it with the learned potential PET-OMat", "slab": {"atoms": 96, "thickness_A": 15.8, "surface_cell": {"a": 8.14, "b": 18.19, "gamma": 77.1}}}, "values": {"mean_surface_energy_J_per_m2": null, "ionisation_energy_eV": null, "electron_affinity_eV": null}, "ground_state": {"method": "r²SCAN", "program": "dft", "energy_above_hull_meV_per_atom": 37, "magnetic_order": "none"}, "notes_on_the_results": {"notes": ["As cut, the slab seems to have an electric field inside, from a polar cut or from charge that passes between its sides, and it wasn't relaxed. Another termination of this face needn't have one. Such a field tilts a slab's levels, and makes its energy depend on its thickness. So its figures are unreliable, and none is given as a value."], "on_the_method": {"known_error": "None applies, since it gives no value."}}, "run_times": {"this_property": ["The learned potential PET-OMat, first guess at the structure, which DFT may not use (16 atoms): 13 s on 4 vCPUs (AMD EPYC).", "The learned potential PET-OMat, screening and relaxations of candidate slabs, 5 runs (at most 128 atoms): from 93 s (1 face) to 4.1 min (7 faces) on 16 vCPUs (AMD EPYC), summing to 12 min.", "r²SCAN single point, 35 runs: from 17 s (48 atoms, 4 k-points, cell with vacuum) to 8.8 min (96 atoms, 28 k-points, cell with vacuum) on 16 vCPUs (AMD EPYC), summing to 95 min.", "r²SCAN single point, 4 runs: from 47 s (16 atoms, 108 k-points) to 86 s (32 atoms, 40 k-points) on 4 vCPUs (AMD EPYC), summing to 4.0 min.", "r²SCAN single point, 3 runs (160 atoms, cell with vacuum): from 13 min (16 k-points) to 21 min (20 k-points) on 32 vCPUs (Intel Xeon), summing to 47 min.", "r²SCAN relaxation in a fixed cell, 6 runs (cell with vacuum): from 51 s (48 atoms, 6 k-points, 4 steps) to 9.3 min (160 atoms, 4 k-points, 9 steps) on 16 vCPUs (AMD EPYC), summing to 23 min.", "r²SCAN relaxation in a fixed cell (160 atoms, 12 k-points, cell with vacuum, 2 steps): 8.2 min on 32 vCPUs (AMD EPYC).", "r²SCAN single point with band energies, 2 runs (cell with vacuum): 3.1 min (80 atoms, 12 k-points, bands at 14 k-points) and 6.9 min (96 atoms, 8 k-points, bands at 17 k-points) on 16 vCPUs (AMD EPYC).", "r²SCAN single point with band energies (16 atoms, 4×4×4 k-mesh, bands at 1 k-point): 13 s on 4 vCPUs (AMD EPYC).", "r²SCAN single point with band energies (160 atoms, 20 k-points, bands at 14 k-points, cell with vacuum): 26 min on 32 vCPUs (Intel Xeon).", "HSE06 single point (16 atoms, 4×4×4 k-mesh): 36 s on 16 vCPUs (AMD EPYC).", "HSE06 single point with band energies (16 atoms, 4×4×4 k-mesh, bands at 2 k-points): 73 s on 16 vCPUs (AMD EPYC).", "HSE06 single point, 2 runs (cell with vacuum): 44 min (48 atoms, 4 k-points) and 89 min (64 atoms, 2 k-points) on 16 vCPUs (AMD EPYC).", "Together these used 117 vCPU-hours.", "These runs were for 10 cuts of its faces together."]}}